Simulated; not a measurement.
{"formula": "RhAuZn4", "space_group": "Immm", "property": "plasma frequency and Fermi velocity", "method": {"name": "r²SCAN", "program": "The DFT code and BoltzTraP2 26.3.1", "known_error": "In our tests on 28 metals, its plasma frequencies missed the measured ones by 13% in the median and were mostly too high, most of all in the magnets Fe and FeSn, at 1.7 and 2.6 times the measured."}, "notes": ["BoltzTraP2 interpolated the bands from 381 irreducible k-points. The sums over the Fermi surface are at 300 K, without spin–orbit coupling. The plasma frequency is Drude's, unscreened. All electrons are taken to have one mean free path λ, which isn't calculated. Correlations that make electrons heavier are left out."], "values": {"plasma_frequency_eV": 5.11, "rms_fermi_velocity_1e5_m_per_s": 7.68, "resistivity_times_mean_free_path_1e-16_ohm_m2": 15.3, "lowest_plasma_frequency_eV": 4.13, "highest_plasma_frequency_eV": 6.48, "resistivity_times_mean_free_path_along_best_axis_1e-16_ohm_m2": 9.35, "resistivity_times_mean_free_path_along_worst_axis_1e-16_ohm_m2": 25.4}, "structure": {"cell": {"a": 4.183, "b": 5.477, "c": 7.427}, "sites": [["Rh", "2a", 0, 0, 0], ["Au", "2d", 0.5, 0, 0.5], ["Zn", "8l", 0, 0.2575, 0.3347]], "relaxed_in": "r²SCAN", "starting_structure": "a calculated one from the Alexandria database"}, "ground_state": {"method": "r²SCAN", "program": "dft", "energy_above_hull_meV_per_atom": 73, "magnetic_order": "none"}, "notes_on_the_results": {"notes": ["The plasma frequency is 6.48 eV along a, 4.37 along c and 4.13 along b, with a root mean square of 5.11. On their own k-mesh, these sums have 0.24 states per eV and atom at the Fermi level.", "The resistivity times λ is 9.35 × 10⁻¹⁶ Ω m² along a, 20.3 along c and 25.4 along b, with a harmonic mean of 15.3."]}, "run_times": {"this_property": ["r²SCAN single point with band energies, 2 runs (6 atoms, 576 k-points): 15 s (bands at 163 k-points) and 23 s (bands at 320 k-points) on 4 vCPUs (AMD EPYC).", "r²SCAN single point with band energies (6 atoms, 576 k-points, bands at 381 k-points): 8 s on 16 vCPUs (AMD EPYC).", "BoltzTraP2, band interpolation and Boltzmann transport, 2 runs (6 atoms, 4 bands): 11 s (163 irreducible k-points) and 13 s (381 irreducible k-points) on 4 vCPUs (AMD EPYC).", "Together these used 6.3 vCPU-minutes."]}}